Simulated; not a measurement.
{"formula": "Pb2ScTaO6", "space_group": "Fm-3m", "property": "refractive index and optical absorption", "method": {"name": "r²SCAN with spin–orbit coupling, by independent particles, with the shift that would give HSE06's gap without the coupling, and without excitons, local fields or phonons", "program": "dft", "known_error": "In our tests it missed 15 measured gaps of compounds of Tl, Pb or Bi by 0.4 eV on average, mostly too low, and eight refractive indices were 4% too high."}, "notes": ["Each transition is smeared by 0.1 eV, which limits how well an onset is placed.", "The onsets share the error of HSE06's gap. In our tests on 25 oxides of early transition metals to which it gave 2 to 4 eV, HSE06 missed the measured gap, mostly an edge of absorption, by 0.4 eV on average, and was usually too wide.", "The remaining notes are on the crystal's structure and ground state.", "A real form can lie above another if it is made at high pressure or temperature. DFT can also misrank two forms, as r²SCAN puts rutile above anatase, and hcp Co above bcc.", "In a wide-gap oxide of Ti, V, Nb, Ta, Mo or W, the gap in r²SCAN is typically 0 to 15% below the measured edge of absorption, by our tests.", "With spin–orbit coupling a gap in r²SCAN is usually too narrow, so it needn't be nearer the real one than the gap without."], "structure": {"cell": {"a": 8.132}, "sites": [["Pb", "8c", 0.25, 0.25, 0.25], ["Sc", "4a", 0, 0, 0], ["Ta", "4b", 0.5, 0.5, 0.5], ["O", "24e", 0.2563, 0, 0]], "relaxed_in": "r²SCAN", "starting_structure": "a calculated one from the Materials Project"}, "values": {"refractive_index_at_long_wavelengths": 2.48, "electronic_permittivity": 6.15, "refractive_index_at_589_nm": 2.61, "abbe_number": 15, "onset_of_direct_absorption_at_1_per_μm_eV": 3.24, "onset_above_band_gap_eV": 0.0, "onset_of_direct_absorption_at_10_per_μm_eV": 3.96, "direct_absorption_at_589_nm_per_μm": 0, "efficiency_of_an_ideal_solar_cell_0.5_μm_thick_by_direct_absorption_percent": 2.5}, "measured": ["Measured on Pb2ScTaO6 (perovskite): refractive index 2.443 (single crystal, at 700 nm, prism critical angle).", "Measured on Pb2ScTaO6 (perovskite): refractive index 2.471 (single crystal, at 633 nm, prism critical angle)."], "ground_state": {"method": "r²SCAN", "program": "dft", "energy_above_hull_meV_per_atom": 37, "magnetic_order": "none"}, "notes_on_the_results": {"notes": ["Every transition is moved up by 0.58 eV, which without the coupling would make the least direct gap 3.65 eV, as in HSE06. The coupling narrows r²SCAN's least direct gap by 0.41 eV, to 2.66 eV, which the shift makes 3.24 eV. It narrows r²SCAN's band gap by 0.41 eV, and the same change turns the 3.65 eV in HSE06 into 3.24 eV.", "Up to 10 eV, the mean ε₂, smoothed, has peaks of 11 at 5.0 eV, 8.7 at 6.2 eV, 7.7 at 7.2 eV and 7.4 at 8.1 eV.", "Without the coupling, by the same functional and shift, absorption would reach 1 per μm at 3.65 eV, which is at its band gap of 3.65 eV; the index at 589 nm would be 2.52; the Abbe number would be 18.9; a film's efficiency would be 0.6%.", "The remaining notes are on the crystal's structure and ground state.", "Another structure of this formula, one from our own calculations in space group R3, lies 25 meV per atom below the crystal."]}, "run_times": {"this_property": ["HSE06 single point (10 atoms, 4×4×4 k-mesh): 10 s on 16 vCPUs (Intel Xeon).", "r²SCAN+SOC single point with band energies (10 atoms, 4×4×4 k-mesh, with a search for the band edges over many further k-points): 6 s on 16 vCPUs (AMD EPYC).", "r²SCAN+SOC single point with independent-particle optics (10 atoms, 5×5×5 k-mesh, 30×30×30 k-mesh for the optics, 80 empty bands): 20 min on 16 vCPUs (AMD EPYC).", "r²SCAN single point with independent-particle optics (10 atoms, 5×5×5 k-mesh, 30×30×30 k-mesh for the optics, 40 empty bands): 88 s on 16 vCPUs (AMD EPYC).", "r²SCAN single point with independent-particle optics (10 atoms, 5×5×5 k-mesh, 40 empty bands): 36 s on 4 vCPUs (AMD EPYC).", "Together these used 5.7 vCPU-hours."]}}